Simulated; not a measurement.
{"formula": "Ra2MgPuO6", "space_group": "Fm-3m", "property": "magnetic ordering temperature, exchange couplings and magnons", "method": {"name": "r²SCAN+U (U = 1 eV on Pu) fit to collinear orders' energies, with a classical Monte Carlo", "program": "The DFT code and UppASD 6.0.2", "known_error": "Our tests had too few crystals with such spins to give its error."}, "notes": ["The couplings are from the energies of collinear orders, with the relaxed crystal held. 10 runs were made, in cells of up to 40 atoms. The k-meshes have 16 to 36 points. The order's distortion, which is averaged out of the structure, is left out of these runs too. It lowers the calculated order, so the model can understate that order's stability and its ordering temperature.", "The Curie–Weiss temperature is much rougher than an ordering temperature, and can have the wrong sign where couplings compete.", "With the same couplings, quantum spins S would have mean-field and Curie–Weiss temperatures (S + 1)/S times as large as these classical ones.", "With a U the couplings and magnons may still be too strong. Classical spins order too low, which can hide that in the temperature.", "The remaining notes are on the crystal's structure and ground state.", "Nearly all the compounds of Ra from which the hull is built are copies of like elements' compounds, so a missing competing phase is likelier than usual.", "With spin–orbit coupling a gap in r²SCAN+U is usually too narrow, so it needn't be nearer the real one than the gap without.", "r²SCAN+U can choose the wrong magnetic order, or give one to a crystal that really has none."], "caution": "Some of these results are doubtful; see the notes after them.", "structure": {"cell": {"a": 8.466}, "sites": [["Ra", "8c", 0.25, 0.25, 0.25], ["Mg", "4a", 0, 0, 0], ["Pu", "4b", 0.5, 0.5, 0.5], ["O", "24e", 0.2546, 0, 0]], "relaxed_in": "r²SCAN+U (U = 1 eV on Pu)", "starting_structure": "a guess, made by putting other elements into another crystal's structure, with its cell estimated from like compounds, by learned potentials and a fit to DFT's volumes"}, "values": {"neel_temperature_K": null}, "ground_state": {"method": "r²SCAN+U", "program": "dft", "energy_above_hull_meV_per_atom": 0, "magnetic_order": "antiferromagnetic"}, "notes_on_the_results": {"notes": ["Because of the f moments of Pu, none of the figures below is given as a value.", "They are fitted to E = −Σ J e·e over pairs of unit vectors, so a positive J favours parallel spins. There are 2 couplings, out to 8.5 Å, which take in those of longer bonds. Of the couplings, 1 is too small to tell from none, and taken as none. The fit misses the energies by 0.03 meV per spin, where those energies span 1.7 meV per spin. So large a misfit could hide weak couplings that matter, so the results are rough. The spins are Pu 2.0 μB, by the orders' net moments. Spin–orbit coupling is left out, and the functional describes the f moments of Pu badly, so what follows may be far from the truth.", "The chief couplings in meV, each with the first atom's number of such neighbours and how their spins lie: Pu–Pu −0.21 (12 at 5.99 Å, 67% opposed).", "All of one atom's couplings add up to: Pu +0.84 meV. In such a sum each counts as positive where it favours this order. In the model, parallel spins lie 1.7 meV per spin above this order, with the structure held.", "In the model this order is stable against every small turn, so no spiral, canting or other order lies lower.", "In a classical Monte Carlo (UppASD) it orders at 1.1 K, against 3.3 K in mean field. In two directions or three the order has next to no stiffness against a slow twist, since its couplings are weak there, or cancel. The Monte Carlo's figure then rests on what little holds the order together, and on the shape of the sample that was simulated, so it isn't given as a value. Whether and where the real crystal orders would also depend on quantum fluctuations and on the anisotropy, which is left out. The Curie–Weiss temperature is −9.8 K for these classical spins.", "Magnons, by UppASD's linear spin-wave theory without anisotropy: their band is 1.7 meV wide, and long waves travel at 1.1 km/s in the fastest direction. The long waves' speed in the slowest direction couldn't be settled.", "The remaining notes are on the crystal's structure and ground state.", "The ground state's moments on plutonium are the spins alone, without the orbital moments that spin–orbit coupling brings. The real moments on plutonium, and their order, may be quite different, or they may vanish.", "An order of the f orbitals strains the crystal by up to 0.4%, which is averaged out in the structure that is given."]}, "run_times": {"this_property": ["r²SCAN+U single point, 6 runs (spin-polarised): from 63 s (20 atoms, 32 k-points) to 4.5 min (40 atoms, 16 k-points) on 4 vCPUs (Intel Xeon), summing to 12 min.", "r²SCAN+U single point, 4 runs (40 atoms, 16 k-points, spin-polarised): 30 to 68 s each on 16 vCPUs, summing to 2.9 min.", "UppASD, classical Heisenberg Monte Carlo temperature scan with the model's ground state and spin waves (2 spins and 12 couplings per cell, supercells of some thousands of spins): 29 s on 16 vCPUs (AMD EPYC).", "Together these used 1.7 vCPU-hours."]}}